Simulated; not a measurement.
{"formula": "MgCl2·H2O", "space_group": "Pnma", "property": "orbital make-up of the electronic states", "method": {"name": "r²SCAN+rVV10, with Löwdin's projections of the states", "program": "our DFT code", "known_error": "In our tests on 61 crystals, our DFT code and VASP agreed within 0.05 eV on a centre and 1 point on a share nine times in ten, but another choice of orbitals often changes a share by 10 to 60% of itself, and typically moves a centre by 0.1 eV, or by 0.3 for an early metal's d and 0.7 for a metal's p."}, "notes": ["Our DFT code projects the states on free atoms' orbitals, made orthogonal by Löwdin's method, and our own script averages over energy, so counts and shares are approximate.", "A shell's centre is the mean energy of the middle 80% of its filled states, over all its element's atoms, and its marks are the means around their 10% and 90% points. Its count includes its share of the bonds, so a formally empty shell has one too.", "What a shell has below the lowest energy that is counted, as in the 2s bands of N, O and F, is left out, so its count can be short.", "Energies are from the valence-band top, and states are counted down to −12 eV. A shell may have gaps between its marks, so its centre is a mean and needn't be a level. Weight in a distant band can pull a mark far out, and the centre too.", "The shares of the highest filled and the lowest empty state are means over any states that are degenerate with them. Those within 0.3 eV can differ, since a flatter band nearby can outweigh that state.", "The remaining notes are on the crystal's structure and ground state.", "The gap in r²SCAN+rVV10 is typically 20 to 30% too narrow, by our tests."], "caution": "Some of these results are doubtful; see the notes after them.", "structure": {"cell": {"a": 8.827, "b": 3.61, "c": 11.238}, "sites": [["Mg", "4c", 0.1839, 0.25, 0.0216], ["O", "4c", 0.3357, 0.25, 0.1531], ["H", "4c", 0.3106, 0.25, 0.2373], ["H", "4c", 0.4452, 0.25, 0.1447], ["Cl", "4c", 0.1873, 0.25, 0.4098], ["Cl", "4c", 0.4672, 0.25, 0.627]], "relaxed_in": "r²SCAN+rVV10", "starting_structure": "a measured one from the Crystallography Open Database"}, "values": {"filled_shells": {"O 2p": {"electrons_per_atom": 5.1, "centre_eV": -3.69, "lower_mark_eV": -7.0, "upper_mark_eV": -0.7}, "H 1s": {"electrons_per_atom": 0.3, "centre_eV": -6.58, "lower_mark_eV": -7.1, "upper_mark_eV": -3.4}, "Cl 3p": {"electrons_per_atom": 5.7, "centre_eV": -1.09, "lower_mark_eV": -2.5, "upper_mark_eV": -0.2}}, "shares_within_0.3_eV_of_the_valence_band_top_percent": {"Cl 3p": 90, "O 2p": 9, "the rest": 1}, "shares_within_0.3_eV_of_the_conduction_band_bottom_percent": {"H 1s": 24, "Cl 3p": 3, "O 2p": 1, "the rest": 73}, "shares_of_the_highest_filled_state_percent": {"Cl 3p": 89, "O 2p": 10, "the rest": 1}, "shares_of_the_lowest_empty_state_percent": {"H 1s": 23, "Cl 3p": 2, "the rest": 74}}, "ground_state": {"method": "r²SCAN+rVV10", "program": "our DFT code", "energy_above_hull_meV_per_atom": 0, "magnetic_order": "none"}, "notes_on_the_results": {"notes": ["The rest of the states lies in shells that aren't named, such as most elements' outer s, or in no orbital, as between the atoms. At the conduction-band bottom it is so large that the named shells are a poor description. Most metals' empty p shells aren't projected on, so their neighbours' counts and shares take in part of that weight."]}, "run_times": {"this_property": ["Our DFT code, r²SCAN+rVV10 single point with density of states (24 atoms, 63 k-points, 525-point k-mesh for the density of states): 25 s on 16 vCPUs (AMD EPYC)."]}}